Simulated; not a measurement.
{"formula": "Hf2RhZn", "space_group": "P4/mmm", "property": "plasma frequency and Fermi velocity", "method": {"name": "r²SCAN", "program": "The DFT code and BoltzTraP2 26.3.1", "known_error": "In our tests on 28 metals, its plasma frequencies missed the measured ones by 13% in the median and were mostly too high, most of all in the magnets Fe and FeSn, at 1.7 and 2.6 times the measured."}, "notes": ["BoltzTraP2 interpolated the bands from 272 irreducible k-points. The sums over the Fermi surface are at 300 K, without spin–orbit coupling. The plasma frequency is Drude's, unscreened. All electrons are taken to have one mean free path λ, which isn't calculated. Correlations that make electrons heavier are left out."], "structure": {"cell": {"a": 4.599, "c": 3.31}, "sites": [["Hf", "2e", 0, 0.5, 0.5], ["Rh", "1a", 0, 0, 0], ["Zn", "1c", 0.5, 0.5, 0]], "relaxed_in": "r²SCAN", "starting_structure": "a calculated one from the Alexandria database"}, "values": {"plasma_frequency_eV": 4.32, "rms_fermi_velocity_1e5_m_per_s": 4.44, "resistivity_times_mean_free_path_1e-16_ohm_m2": 12.6, "lowest_plasma_frequency_eV": 3.96, "highest_plasma_frequency_eV": 4.97, "resistivity_times_mean_free_path_along_best_axis_1e-16_ohm_m2": 9.71, "resistivity_times_mean_free_path_along_worst_axis_1e-16_ohm_m2": 14.7}, "ground_state": {"method": "r²SCAN", "program": "dft", "energy_above_hull_meV_per_atom": 65, "magnetic_order": "none"}, "notes_on_the_results": {"notes": ["The plasma frequency is 3.96 eV in the ab plane and 4.97 along c, with a root mean square of 4.32. On their own k-mesh, these sums have 0.63 states per eV and atom at the Fermi level.", "The resistivity times λ is 14.7 × 10⁻¹⁶ Ω m² in the ab plane and 9.71 along c, with a harmonic mean of 12.6."]}, "run_times": {"this_property": ["r²SCAN single point with band energies, 3 runs (4 atoms, 576 k-points): from 9 s (bands at 110 k-points) to 16 s (bands at 320 k-points) on 4 vCPUs (AMD EPYC), summing to 36 s.", "BoltzTraP2, band interpolation and Boltzmann transport, 2 runs (4 atoms, 5 bands): 6 s (110 irreducible k-points) and 6 s (272 irreducible k-points) on 4 vCPUs (Intel Xeon).", "Together these used 3.2 vCPU-minutes."]}}